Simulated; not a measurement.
{"formula": "Ba6Fe8S15", "space_group": "I4/m", "property": "effective masses", "method": {"name": "r²SCAN without spin–orbit coupling or phonons, as the bare bands' conductivity masses, averaged over each edge's carriers at 300 K", "program": "The DFT code and BoltzTraP2 26.3.1", "known_error": "We have no test on magnets or on bands as narrow as its electrons' and holes', whose masses depend strongly on the functional, and whose real carriers often hop as small polarons."}, "notes": ["A carrier's mass is the harmonic mean over directions.", "The distance to the next band is the least at one k-point, among the states within 0.1 eV of the edge.", "The moments are held in their order, which a real crystal may have lost at 300 K. Another order, even of nearly the same energy, can halve or double a heavy mass.", "The remaining notes are on the crystal's structure and ground state.", "r²SCAN's large moments can open a gap in a chalcogenide or pnictide of Fe, Co or Ni that is really a metal, as FeSe is, though a real gap may also be over twice as wide.", "r²SCAN can choose the wrong magnetic order, or give one to a crystal that really has none."], "caution": "Some of these results are doubtful; see the notes after them.", "structure": {"cell": {"a": 11.55, "c": 10.15}, "sites": [["Ba", "4e", 0, 0, 0.3044], ["Ba", "8h", 0.1266, 0.2516, 0], ["Fe", "16i", 0.0636, 0.3452, 0.3703], ["S", "2a", 0, 0, 0], ["S", "4c", 0, 0.5, 0], ["S", "8h", 0.3065, 0.6105, 0], ["S", "16i", 0.078, 0.7233, 0.2304]], "relaxed_in": "r²SCAN", "starting_structure": "a measured one from the Crystallography Open Database"}, "values": {"electron_mass_mₑ": 5.7, "electron_masses_by_direction_mₑ": {"in the ab plane": 8.3, "along c": 3.5}, "electron_density_of_states_mass_mₑ": 3.5, "effective_density_of_conduction_states_at_300_K_per_cm3": 1.7e+20, "distance_to_the_next_conduction_band_of_its_spin_eV": 0.0, "hole_mass_mₑ": 20, "hole_masses_by_direction_mₑ": {"in the ab plane": 24, "along c": 14}, "hole_density_of_states_mass_mₑ": 11, "effective_density_of_valence_states_at_300_K_per_cm3": 8.5e+20, "distance_to_the_next_valence_band_of_its_spin_eV": 0.0}, "ground_state": {"method": "r²SCAN", "program": "dft", "energy_above_hull_meV_per_atom": 14, "magnetic_order": "antiferromagnetic"}, "notes_on_the_results": {"notes": ["The gap of these bands, 0.36 eV, is well under HSE06's, 1.16, but HSE06 can overstate the gaps of such compounds, so either may be the nearer.", "The real crystal may be a metal, without these band edges.", "The magnetic cell is twice as large as the crystal's primitive cell. That folds the bands, so the next band can be the same one, brought from another wavevector."]}, "run_times": {"this_property": ["r²SCAN single point with band energies, 7 runs (58 atoms, 36 k-points, spin-polarised): from 57 s (bands at 9 k-points) to 7.0 min (bands at 160 k-points) on 16 vCPUs (AMD EPYC), summing to 28 min.", "BoltzTraP2, band interpolation and Boltzmann transport (58 atoms, 20 bands, 69 irreducible k-points): 3 s on 4 vCPUs (Intel Xeon).", "Together these used 7.5 vCPU-hours."]}}